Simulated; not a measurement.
{"formula": "BaPdNpO6", "space_group": "P-31c", "property": "band gap", "method": {"name": "HSE06, without phonons or spin–orbit coupling", "program": "dft", "known_error": "We have no test on such magnets, and in our tests on four magnetic dioxides of actinides HSE06 missed the measured gap by 0.3 eV on average."}, "notes": ["Spin–orbit coupling, which is left out, splits a partly filled f shell, and may change this gap markedly.", "The remaining notes are on the crystal's structure and ground state.", "A partly filled 5f shell has several states in r²SCAN, and a calculation can end in one that is up to 0.1 eV per atom above the lowest, with another gap and another ranking of the magnetic orders.", "The ground state's moments on neptunium are the spins alone, without the orbital moments that spin–orbit coupling brings. The real moments on neptunium, and their order, may be quite different, or they may vanish.", "r²SCAN puts the filled 5f levels of neptunium too high and the empty ones too low, so the real gap may be much wider than r²SCAN's, as it was by 1.5 to 2 eV in our tests of three dioxides.", "r²SCAN can choose the wrong magnetic order, or give one to a crystal that really has none."], "caution": "The crystal's structure or ground state is in some doubt; see the notes after the results.", "structure": {"cell": {"a": 5.344, "c": 11.826}, "sites": [["Ba", "2b", 0, 0, 0], ["Pd", "2c", "1/3", "2/3", 0.25], ["Np", "2d", "2/3", "1/3", 0.25], ["O", "12i", 0.0079, 0.3708, 0.1543]], "relaxed_in": "r²SCAN", "starting_structure": "a calculated one from the Alexandria database"}, "values": {"band_gap_eV": 2.87, "gap_type": "direct", "valence_top_at": "Γ", "conduction_bottom_at": "Γ", "least_direct_gap_eV": 2.87, "band_gap_with_spin_orbit_eV": null}, "ground_state": {"method": "r²SCAN", "program": "dft", "energy_above_hull_meV_per_atom": 64, "band_gap_eV": 1.48, "band_gap_with_spin_orbit_eV": 1.33, "magnetic_order": "ferromagnetic", "kind_of_order_is_decided_in_this_method": false}, "notes_on_the_results": {"notes": ["Both edges belong to the majority spin.", "HSE06 with spin–orbit coupling isn't set up here for magnets. The change that the coupling makes in r²SCAN would leave a gap of 2.72 eV, but what it does to this partly filled shell there needn't hold in HSE06.", "The remaining notes are on the crystal's structure and ground state.", "The magnetic order is undecided, since the lowest states are too close to rank with confidence."]}, "run_times": {"this_property": ["HSE06 single point, 2 runs (18 atoms, 32 k-points, spin-polarised): 2.3 to 3.2 min each on 16 vCPUs (Intel Xeon).", "PBEsol+U single point, 2 runs (18 atoms, 12 k-points, spin-polarised): 16 to 18 s each on 4 vCPUs (Intel Xeon).", "PBEsol+U search for the lowest filling of the orbitals (18 atoms, 12 k-points, spin-polarised, light settings): 3.0 min on 4 vCPUs (Intel Xeon).", "Together these used 1.7 vCPU-hours."]}}